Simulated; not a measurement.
{"formula": "Ba3InAl2O8", "space_group": "C2/m", "property": "orbital make-up of the electronic states", "method": {"name": "r²SCAN, with Löwdin's projections of the states", "program": "our DFT code", "known_error": "In our tests on 61 crystals, our DFT code and VASP agreed within 0.05 eV on a centre and 1 point on a share nine times in ten, but another choice of orbitals often changes a share by 10 to 60% of itself, and typically moves a centre by 0.1 eV, or by 0.3 for an early metal's d and 0.7 for a metal's p."}, "notes": ["Our DFT code projects the states on free atoms' orbitals, made orthogonal by Löwdin's method, and our own script averages over energy, so counts and shares are approximate.", "A shell's centre is the mean energy of the middle 80% of its filled states, over all its element's atoms, and its marks are the means around their 10% and 90% points. Its count includes its share of the bonds, so a formally empty shell has one too.", "What a shell has below the lowest energy that is counted, as in the 2s bands of N, O and F, is left out, so its count can be short.", "Energies are from the valence-band top, and states are counted down to −12 eV, or −17 for Ba 5p and In 5s. A shell may have gaps between its marks, so its centre is a mean and needn't be a level. Weight in a distant band can pull a mark far out, and the centre too.", "The shares of the highest filled and the lowest empty state are means over any states that are degenerate with them. Those within 0.3 eV can differ, since a flatter band nearby can outweigh that state.", "The rest of the states lies in shells that aren't named, such as most elements' outer s, or in no orbital, as between the atoms. Most metals' empty p shells aren't projected on, so their neighbours' counts and shares take in part of that weight.", "The empty d shell of Ba is projected on for the shares, and not for the counts.", "The d shell of Ba is wide enough to take in part of the neighbours' states, so its weight in the filled states can be too high.", "These states are calculated without spin–orbit coupling, which would split Ba 5p and In 5p.", "The remaining notes are on the crystal's structure and ground state.", "Where the moments lie on non-metals, the gap in r²SCAN can be far narrower than a hybrid functional's.", "r²SCAN can choose the wrong magnetic order, or give one to a crystal that really has none."], "caution": "The crystal's structure or ground state is in some doubt; see the notes after the results.", "structure": {"cell": {"a": 10.044, "b": 5.758, "c": 7.405, "beta": 93.69}, "sites": [["Ba", "2a", 0, 0, 0], ["Ba", "4i", 0.3322, 0, 0.3339], ["In", "2c", 0, 0, 0.5], ["Al", "4i", 0.3415, 0, 0.7649], ["O", "4i", 0.1683, 0, 0.7114], ["O", "4i", 0.3811, 0, 0], ["O", "8j", 0.0915, 0.2537, 0.3353]], "relaxed_in": "r²SCAN", "starting_structure": "a calculated one from the Alexandria database"}, "values": {"filled_shells": {"Ba 5p": {"electrons_per_atom": 5.9, "centre_eV": -10.37, "lower_mark_eV": -10.8, "upper_mark_eV": -9.4}, "In 5s": {"electrons_per_atom": 0.5, "centre_eV": -5.2, "lower_mark_eV": -5.7, "upper_mark_eV": -3.7}, "In 5p": {"electrons_per_atom": 0.8, "centre_eV": -3.14, "lower_mark_eV": -6.3, "upper_mark_eV": -1.5}, "Al 3p": {"electrons_per_atom": 0.7, "centre_eV": -2.49, "lower_mark_eV": -6.8, "upper_mark_eV": -1.2}, "O 2p": {"electrons_per_atom": 5.2, "centre_eV": -1.48, "lower_mark_eV": -3.7, "upper_mark_eV": -0.4}}, "shares_within_0.3_eV_of_the_valence_band_top_percent": {"O 2p": 95, "Ba 5d": 2, "the rest": 3}, "shares_within_0.3_eV_of_the_conduction_band_bottom_percent": {"O 2p": 88, "Ba 5d": 5, "Al 3p": 2, "the rest": 5}, "shares_of_the_highest_filled_state_percent": {"O 2p": 98, "Ba 5d": 1, "the rest": 2}, "shares_of_the_lowest_empty_state_percent": {"O 2p": 87, "Ba 5d": 4, "Al 3p": 3, "the rest": 5}, "other_spins_edge_below_the_valence_band_top_eV": 0.03, "other_spins_edge_above_the_conduction_band_bottom_eV": 3.14, "top_and_bottom_have_opposite_spins": false}, "ground_state": {"method": "r²SCAN", "program": "our DFT code", "energy_above_hull_meV_per_atom": 70, "magnetic_order": "ferromagnetic", "kind_of_order_is_decided_in_this_method": false}, "notes_on_the_results": {"notes": ["The highest energy at which Ba 5p holds most of the states is −9.97 eV, and the next band begins 4.10 eV above that.", "The remaining notes are on the crystal's structure and ground state.", "The crystal's relaxation began in space group P-3m1 with 14 atoms in the primitive cell, and didn't keep that symmetry.", "The magnetic order is undecided, since the lowest states are too close to rank with confidence.", "The gap depends on the order: in r²SCAN and on the same k-points, another state, with opposed spins and no net moment, has a gap that is 0.09 eV wider."]}, "run_times": {"this_property": ["Our DFT code, r²SCAN single point with density of states, 2 runs (28 atoms, 5×5×5 k-mesh, 11×11×11 k-mesh for the density of states, spin-polarised): 3.4 to 4.0 min each on 16 vCPUs (AMD EPYC).", "Of these, the runs added for the analysis of the shells (methods run: r²SCAN) used 64 vCPU-minutes.", "Of these, the runs added for the analysis of the band edges (methods run: r²SCAN) used 55 vCPU-minutes.", "A calculation may also rest on runs that weren't added for it."]}}